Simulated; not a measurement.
{"formula": "Co2RhPt", "space_group": "I4/mmm", "property": "magnetocrystalline anisotropy and orbital moments", "method": {"name": "r²SCAN with spin–orbit coupling, in the projected form, by second variation, summed by tetrahedra", "program": "dft", "known_error": "On 20 ferromagnetic metals in our tests, given their measured structures and orders, it had the measured easy direction for 16 and the anisotropy constant within a factor of two for 10, but another order can reverse its sign. r²SCAN has no unique form for spins that can tilt. On 60 random magnets with small cells, in the DFT code but with smearing, older PAW data and coarser k-meshes, the spin–orbit part in its multicollinear form, which we trust less, differed from the projected form's by a median of 21%, and had the other sign for 6. In the projected form, second variation came within 10% of self-consistent runs for 56 of the 58 of those that had both."}, "notes": ["With so heavy an element, second variation can be a third off a self-consistent result.", "The anisotropy is for 0 K, and includes the dipolar energy. We haven't tested the orbital moments against measurements.", "The remaining notes are on the crystal's structure and ground state.", "r²SCAN puts the magnetic metals Cr, Fe and Co too low in energy beside many of their compounds, so one that has been made can seem unstable, most of all where that element is among its competing phases.", "The magnetic orders were compared without spin–orbit coupling, which is strong on Rh, and can change which is lowest.", "r²SCAN can give a metal moments that are too large, or that the real one lacks, and can choose the wrong order."], "structure": {"cell": {"a": 3.819, "c": 7.184}, "sites": [["Co", "4d", 0, 0.5, 0.25], ["Rh", "2a", 0, 0, 0], ["Pt", "2b", 0, 0, 0.5]], "relaxed_in": "r²SCAN", "starting_structure": "a calculated one from the Alexandria database"}, "values": {"anisotropy_constant_MJ_per_m3": -1.19, "anisotropy_energy_meV_per_magnetic_atom": -0.19, "easy_plane_at_right_angles_to": "c", "direction_is_clear_of_the_k_point_error": true, "field_that_turns_it_out_of_the_plane_T": 2.4, "spin_magnetisation_T": 1.25, "orbital_moments_μB": {"spins along c": {"Co": 0.079, "Rh": 0.032, "Pt": 0.097}, "spins along a": {"Co": 0.078, "Rh": 0.056, "Pt": 0.122}}}, "ground_state": {"method": "r²SCAN", "program": "dft", "energy_above_hull_meV_per_atom": 22, "magnetic_order": "ferromagnetic"}, "notes_on_the_results": {"notes": ["Spin–orbit coupling is added to the collinear state by second variation. In r²SCAN the spin moments within atomic spheres are Co 2.26, Rh 0.89, Pt 0.44 μB. The magnetic atoms are taken to be those of Co.", "The spins lie in the plane at right angles to c. Along c they cost 0.194 meV per magnetic atom more, so K = −1.19 MJ/m³, to within about 0.13 from the k-points and how they are summed.", "In meV per magnetic atom, the energy along a less that along c is made of −0.177 from spin–orbit coupling in second variation with smearing, −0.006 from removing the smearing and −0.012 from the dipolar fields between the atoms (without a sample's shape). Half the change in each element's spin–orbit energy is Co −0.307, Rh +0.145, Pt +0.018. That splits what two elements cause together equally between them, and would add up to the first part if second order were exact.", "Orbital moments are means over a site's atoms, projected on orthogonalised (Löwdin) atomic orbitals, in second variation, and positive where parallel to the atom's spin.", "As a magnet it has no easy axis, and so no magnetic hardness.", "The dipolar part is summed over the spin density of the run without spin–orbit coupling. It leaves out each atom's field on itself, taking an atom to be all the points that lie nearest to it. With touching spheres as the atoms, it would be −0.011 meV per magnetic atom, in place of −0.012.", "In its projected form, r²SCAN sees the spin density only along the direction that is being tested, so a tilt of the spins away from that direction has no exchange field.", "The finest k-mesh has 23,328 points. The directions' energies are summed on it by tetrahedra, which have no smearing but converge more slowly with the k-mesh. The density, the spin and orbital moments and the elements' shares have a Gaussian smearing of 0.1 eV. The PAW data and the cutoff, of 627 eV, are the defaults of the DFT code."]}, "run_times": {"this_property": ["r²SCAN single point (4 atoms, 864 k-points, spin-polarised): 9 s on 4 vCPUs (AMD EPYC).", "NumPy and SciPy, dipolar sum over the spin density: 1 s on 4 vCPUs (AMD EPYC).", "r²SCAN single point with force-theorem magnetic anisotropy, continued from the converged state, 2 runs (4 atoms, 864 k-points, spin-polarised): 72 s (6,912-point k-mesh for the non-self-consistent bands) and 2.5 min (23,328-point k-mesh for the non-self-consistent bands) on 4 vCPUs (AMD EPYC).", "Together these used 16 vCPU-minutes."]}}